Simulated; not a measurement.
{"formula": "Fe2RuSi", "space_group": "Pmmm", "property": "Mössbauer parameters", "of": {"nucleus": "99Ru"}, "method": {"name": "r²SCAN", "program": "dft", "known_error": "In our tests its isomer shifts missed 11 measured ones by 0.06 mm/s on average, of a range of 1.9."}, "notes": ["The parameters are for atoms at rest. Velocities are for the γ ray of 89.4 keV. The coupling is eQVzz, for the excited level's tabulated quadrupole moment Q of +231 mb (Stone, IAEA, INDC(NDS)-0833, 2021).", "The hyperfine field rests on the calculated magnetic order, leaves out its orbital and dipolar parts, which can be as large, and isn't given as a value. In our tests on two oxides, with parallel spins, it was 0.9 and 2.9 times the measured one.", "The isomer shift is against Ru metal, from the density at the nucleus by a straight line that is fitted to the measured shifts of 11 sites. Four of those are complex ions, which we calculated in salts of our own choice. We haven't compared this nucleus's calculated couplings with measured ones.", "The gradients are those of the magnetic state, whose order, uneven filling of the orbitals or slight distortion can give a site a gradient or an asymmetry that the structure's symmetry forbids.", "The remaining notes are on the crystal's structure and ground state.", "r²SCAN puts the magnetic metals Cr, Fe and Co too low in energy beside many of their compounds, so one that has been made can seem unstable, most of all where that element is among its competing phases.", "r²SCAN can give a metal moments that are too large, or that the real one lacks, and can choose the wrong order."], "caution": "The crystal's structure or ground state is in some doubt; see the notes after the results.", "values": {"sites": {"Ru": {"isomer_shift_mm_per_s": -0.24, "quadrupole_coupling_mm_per_s": -0.25, "Vzz_1e21_V_per_m2": -3.19, "asymmetry": 0.04, "Vzz_axis": "along c", "contact_hyperfine_field_T": null}}}, "structure": {"cell": {"a": 2.926, "b": 3.965, "c": 4.169}, "sites": [["Fe", "1a", 0, 0, 0], ["Fe", "1f", 0.5, 0.5, 0], ["Ru", "1d", 0.5, 0, 0.5], ["Si", "1g", 0, 0.5, 0.5]], "relaxed_in": "r²SCAN", "starting_structure": "a calculated one from the Alexandria database"}, "ground_state": {"method": "r²SCAN", "program": "dft", "energy_above_hull_meV_per_atom": 72, "magnetic_order": "antiferromagnetic"}, "notes_on_the_results": {"notes": ["At Ru the calculation gives a contact hyperfine field of zero.", "By Löwdin's projections, Ru's d orbitals hold 7.59 electrons, and dxy + dx²−y² − (dxz + dyz)/2 − dz² is −0.03, with z along the axis of Vzz. These counts move charge from anions to cations, so they compare only between sites with like neighbours, and to about 0.03 electron. A positive imbalance makes Vzz more positive, but uneven p orbitals, which aren't counted, often outweigh it.", "The remaining notes are on the crystal's structure and ground state.", "Another structure of this formula, one built by analogy in space group F-43m, lies 39 meV per atom below the crystal."]}, "run_times": {"this_property": ["r²SCAN single point with electric field gradients, 2 runs (8 atoms, spin-polarised): 21 s (1,920 k-points) and 52 s (3,920 k-points) on 16 vCPUs.", "r²SCAN single point (8 atoms, 864 k-points, spin-polarised): 23 s on 16 vCPUs (Intel Xeon).", "Together these used 26 vCPU-minutes."]}}